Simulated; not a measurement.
{"property": "migration barrier of a dopant or an impurity", "host": "ZnSe", "host_structure": "zinc-blende", "guest": "Ni", "defect": "interstitial Ni", "charge": 0, "unpaired_electrons": 0, "choice_of_charge": "A rough first look in r²SCAN tried the charges +2, +1 and 0. This one was taken as the lowest of those over part of the gap. It needn't be the stable one at a given Fermi level.", "definition": "The highest point of the lowest path that was found on which the guest can travel without end in at least one direction, counted from the defect's lowest form (a form is a relaxed local minimum), at a fixed charge and spin. As for diffusion in equilibrium, the path needn't pass through that form, though a guest that starts there has to get out of it first. The guest may take a host atom's site while that atom stays beside it (within 3.3 Å for the lowest form, unless the path has a lower one, and about 4.7 Å on the way, or 0.3 Å more in the larger cell). It leaves out the energy to form the defect, and any trapping at others.", "method": "Plane-wave PAW DFT in our DFT code, on the host's r²SCAN lattice, with the supercell fixed and all atoms free. Forms were relaxed from many starts and joined by climbing-image elastic bands, in r²SCAN at 420 eV, in 64 sites with 2×2×2 k-points. The search then went on from its low forms and hops in 128 sites with one mean-value k-point. In all it took 49 relaxations and 18 bands in r²SCAN. r²SCAN's barrier is from single points on the deciding structures, at 520 eV with 2×2×2 k-points. HSE06's adds to each of those the change from r²SCAN to HSE06 in the 64-site cell, where both relaxed the forms and the bands. HSE06 had no search of its own. The barrier has no spin polarisation. Single points at 420 eV, with the searches' k-points, then tested the lowest form and the highest saddle against r²SCAN's triplet and, if that lay under 2.5 eV above, against a start with opposite spins. Warnings about magnetism can come from those. There is no zero-point, thermal, spin–orbit or added dispersion term.", "known_errors": "Against measured barriers of interstitials, r²SCAN missed 13 in covalent semiconductors, mostly silicon, by 0.11 eV on average (at worst 0.75 too low); 5 of H, Li and He in TiO₂, SnO₂ and In₂O₃ by 0.42 eV on average (at worst 1.15 too low); and 10 loosely measured ones, most in nitrides, by 0.43 eV on average (at worst 1.15 too low). HSE06 did about as well. None was of a halogen or in HfO₂, ZrO₂ or Al₂O₃, and a measured barrier can include trapping or be along a harder direction. The search can miss a lower form or path. A second one, with other random starts and twice the effort, moved 3 of 97 barriers by over 0.1 eV. VASP, on the same structures, came within 0.02 eV of 18 r²SCAN barriers of closed-shell defects in hosts with a gap, on average, and 0.11 at worst.", "migration_barrier_eV": {"r2SCAN": 0.49, "HSE06": 0.5}, "r2SCAN_barrier_is_for_travel": "in all three dimensions", "directions": {"about": "These are r²SCAN's as relaxed, and those by extent count from form A. Directions and planes are in the conventional cell, and stand for their equivalents, which together may span more dimensions than one path does. All but the lowest had a lighter search, and so are upper bounds.", "r2SCAN_barriers_by_extent_of_travel_eV": {"in all three dimensions": 0.5}}, "path": {"about": "Structures and energies here are r²SCAN's as relaxed, before the final single points, and energies count from form A. A letter stands for all of a form's copies by symmetry, and a hop may be taken either way. Up to five of the lowest forms are listed, with those on the path. Other atoms than those named may lie well off their sites.", "forms": {"A": {"r2SCAN_energy_eV": 0.0, "is": "Ni between the sites. Nearest to the guest are 3 Se at 2.37 to 2.39 Å and 3 Zn at 2.43 to 2.45 Å."}, "B": {"r2SCAN_energy_eV": 0.9, "is": "Ni on a site of Zn, with a displaced Zn atom 2.3 Å from it. Nearest to the guest are 1 Zn at 2.27 Å and 4 Se at 2.37 to 2.46 Å."}}, "hops": [{"hop": 1, "between": ["A", "A"], "largest_moves": "Ni by 2.5 Å", "r2SCAN_energies_along_it_eV": [0.05, 0.13, 0.37, 0.5, 0.4, 0.1, 0.0], "is_the_highest": true}, {"hop": 2, "between": ["A", "A"], "largest_moves": "Ni by 1.6 Å", "r2SCAN_energies_along_it_eV": [0.05, 0.1, 0.2, 0.1, 0.05]}], "a_sequence_of_hops_that_repeats": [1, 2], "at_the_highest_saddle": "Nearest to the guest are 1 Zn at 2.24 Å, 3 Se at 2.42 to 2.54 Å and 3 Zn at 2.66 to 2.77 Å."}, "r2SCAN_as_relaxed_by_sites_in_the_supercell_eV": {"64": 0.49, "128": 0.5, "64, for the larger cell's form and saddle": 0.49}, "structures": {"about": "The cells are the host's r²SCAN ones. The atoms are those within 4.5 Å of the guest, in Å from it, as r²SCAN relaxed them. The saddle needn't lie beside the lowest form.", "space_group": "F-43m (216)", "conventional_cell_ang": [[5.666, 0.0, 0.0], [0.0, 5.666, 0.0], [0.0, 0.0, 5.666]], "supercell_ang": [[0.0, 11.332, 11.332], [11.332, 0.0, 11.332], [11.332, 11.332, 0.0]], "lowest_form": ["Ni 0.00 0.00 0.00", "Se 0.83 2.05 -0.87", "Se 0.83 -0.87 2.05", "Se -2.06 -0.86 -0.86", "Zn 2.30 0.54 0.54", "Zn -0.56 0.54 -2.33", "Zn -0.56 -2.33 0.54", "Se -2.01 1.98 1.99", "Zn -0.60 3.41 0.57", "Zn -0.60 0.57 3.41", "Zn -3.43 0.57 0.57", "Se 3.71 -0.88 -0.88", "Zn 2.24 -2.27 -2.27", "Se 0.85 -0.88 -3.73", "Se 0.85 -3.73 -0.88"], "highest_saddle": ["Ni 0.00 0.00 0.00", "Zn 1.24 1.24 1.39", "Se -0.41 2.36 -0.30", "Se 2.37 -0.42 -0.29", "Se -0.41 -0.42 2.47", "Zn -1.83 0.90 -1.71", "Zn 0.91 -1.84 -1.71", "Zn -1.82 -1.83 1.01", "Se -0.46 -0.48 -3.21", "Se -3.33 -0.47 -0.34", "Se -0.46 -3.35 -0.35", "Zn 0.97 3.78 -1.75", "Zn 3.78 0.95 -1.75", "Zn -1.87 3.77 1.09", "Zn 3.78 -1.88 1.09", "Zn -1.86 0.95 3.90", "Zn 0.96 -1.87 3.90"]}, "warnings_in_any_run_including_those_set_aside": {"cutoff_below_recommended": "The cutoff of 420 eV is below the recommended 500 eV.", "neb_end_point": "The last end point is roughly 0.003 eV above its minimum, with a residual force of 0.0389 eV/Å, so the barrier from this end point is underestimated.", "lost_moment": "An atom or the cell lost its initial magnetic moment."}, "run_times": ["a first look at one charge, with several r²SCAN relaxations side by side, in our DFT code (65 atoms): 1,139 s on 16 vCPUs (AMD EPYC).", "a stretch of the search, which is many r²SCAN relaxations and elastic bands, in our DFT code, 3 runs (65 to 129 atoms): 1,101 to 6,151 s each on 16 vCPUs (AMD EPYC).", "r²SCAN single point, in our DFT code, 2 runs (65 atoms): 109 to 217 s each on 16 vCPUs (AMD EPYC).", "r²SCAN single point, at the higher cutoff and on the finer mesh, in our DFT code, 2 runs (129 atoms): 212 to 256 s each on 16 vCPUs (AMD EPYC).", "relaxations in r²SCAN and then in HSE06, in our DFT code (65 atoms): 411 s on 16 vCPUs (AMD EPYC).", "elastic bands in r²SCAN and then in HSE06, with their ends' relaxations, in our DFT code (65 atoms): 1,991 s on 16 vCPUs (AMD EPYC).", "HSE06 single point, in our DFT code (65 atoms): 302 s on 16 vCPUs (AMD EPYC).", "r²SCAN single points that test a closed shell against spin-polarised states, in our DFT code (129 atoms): 577 s on 16 vCPUs (AMD EPYC).", "r²SCAN and HSE06 single points that test a closed shell against spin-polarised states, in our DFT code, 2 runs (65 atoms): 2,186 to 2,188 s each on 16 vCPUs (AMD EPYC)."]}